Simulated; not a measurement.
{"formula": "Rb3PdF5", "space_group": "P4/mbm", "property": "refractive index and optical absorption", "method": {"name": "r²SCAN by independent particles, moved to HSE06's gap, without excitons, local fields, phonons or spin–orbit coupling", "program": "dft", "known_error": "In our tests on 54 crystals with direct gaps over 1.2 eV, it missed the refractive index measured below the gap by 3% on average, while Abbe numbers were about a quarter too high, and absorption near the edge was often only half the measured."}, "notes": ["If this gap lies between the filled and the empty d levels of Pd, excitations within that shell can absorb light far below it.", "The onsets share the error of HSE06's gap. We have no test on such crystals, and in our tests on nine compounds of Pd, Pt or Ir without moments, none an oxide, fluoride or chloride, HSE06 missed the measured gap by 0.3 eV on average, either way.", "Coordinates of k are in the reciprocal axes of the conventional cell.", "The remaining notes are on the crystal's structure and ground state.", "In our tests on compounds of Rh, Ir, Pd, Pt or Au with oxygen or a halogen, the gap in r²SCAN was typically 30 to 50% narrower than HSE06's, which may itself be too wide."], "caution": "Some of these results are doubtful; see the notes after them.", "values": {"refractive_index_at_long_wavelengths": 1.52, "electronic_permittivity": 2.3, "refractive_index_at_589_nm": 1.53, "refractive_index_at_589_nm_by_polarisation": {"across c": 1.52, "along c": 1.54}, "birefringence_at_long_wavelengths": 0.017, "birefringence_at_589_nm": 0.019, "abbe_number": 61, "onset_of_direct_absorption_at_1_per_μm_eV": 4.79, "onset_above_band_gap_eV": 0.08, "onset_of_direct_absorption_at_10_per_μm_eV": 7.36, "direct_absorption_at_589_nm_per_μm": 0, "efficiency_of_an_ideal_solar_cell_0.5_μm_thick_by_direct_absorption_percent": 0.0}, "structure": {"cell": {"a": 7.404, "c": 6.423}, "sites": [["Rb", "2a", 0, 0, 0], ["Rb", "4h", 0.1724, 0.6724, 0.5], ["Pd", "2d", 0, 0.5, 0], ["F", "2b", 0, 0, 0.5], ["F", "8k", 0.3652, 0.8652, 0.2119]], "relaxed_in": "r²SCAN", "starting_structure": "a calculated one from the Materials Project"}, "ground_state": {"method": "r²SCAN", "program": "dft", "energy_above_hull_meV_per_atom": 8, "magnetic_order": "none"}, "notes_on_the_results": {"notes": ["Every transition is moved up by 1.92 eV, which makes the least direct gap 4.72 eV, as in HSE06. That is also its band gap, to within 0.02 eV.", "The transition across r²SCAN's least direct gap, at a point near k = (0.3, 0.3, 0.5), is forbidden or nearly so: its Kane energy 2|p|²/m is under 0.01 eV. No transition at that point up to 3.0 eV higher has a mean Kane energy of 1 eV.", "The polarisations' onsets lie close together: their spread, from where one reaches 1 per μm to where all do, is 0.01 eV.", "Up to 12 eV, the mean ε₂, smoothed, has peaks of 1.6 at 7.6 eV, 7.3 at 8.3 eV, 1.1 at 9.1 eV and 1.2 at 11.5 eV.", "Spin–orbit coupling, which is left out, narrows the least direct gap by 0.09 eV, and may move the onsets by as much."]}, "run_times": {"this_property": ["HSE06 single point with band energies (18 atoms, 36 k-points, bands at 5 k-points): 25 s on 16 vCPUs (AMD EPYC).", "r²SCAN single point with independent-particle optics, 2 runs (18 atoms, 48 k-points): 14 s (1 k-point for the optics, 43 empty bands) and 13 min (79 empty bands) on 4 vCPUs (AMD EPYC).", "Together these used 59 vCPU-minutes."]}}